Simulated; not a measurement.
{"formula": "Y2GeBr2", "space_group": "R-3m", "property": "refractive index and optical absorption", "method": {"name": "r²SCAN+rVV10 by independent particles, moved to HSE06's gap, without excitons, local fields, phonons or spin–orbit coupling", "program": "dft", "known_error": "In our tests on 54 crystals with direct gaps over 1.2 eV, it missed the refractive index measured below the gap by 3% on average, while Abbe numbers were about a quarter too high, and absorption near the edge was often only half the measured."}, "notes": ["Local fields would lower the index and the absorption most for light polarised perpendicular to its layers. In our tests on four layered semiconductors, that index less the one within the layers was 0.2 to 0.6 too high, so a large birefringence may be half the real one, and a small one many times too small or of the wrong sign.", "Coordinates of k are in the reciprocal axes of the conventional cell."], "caution": "Some of these results are doubtful; see the notes after them.", "structure": {"cell": {"a": 4.116, "c": 29.314}, "sites": [["Y", "6c", 0, 0, 0.3876], ["Ge", "3a", 0, 0, 0], ["Br", "6c", 0, 0, 0.2194]], "relaxed_in": "r²SCAN+rVV10", "starting_structure": "a calculated one, made by putting other elements into a structure from the Materials Project or the Crystallography Open Database and relaxing it with the learned potential PET-OMat"}, "values": {"refractive_index_at_long_wavelengths": 3.27, "electronic_permittivity": 10.7, "refractive_index_at_589_nm": 2.54, "refractive_index_at_589_nm_by_polarisation": {"across c": 2.4, "along c": 3.17}, "birefringence_at_long_wavelengths": 0.879, "birefringence_at_589_nm": 0.763, "abbe_number": null, "onset_of_direct_absorption_at_1_per_μm_eV": 1.03, "onset_above_band_gap_eV": 0.48, "onset_of_direct_absorption_at_10_per_μm_eV": 1.04, "direct_absorption_at_589_nm_per_μm": 32, "efficiency_of_an_ideal_solar_cell_0.5_μm_thick_by_direct_absorption_percent": 12.2}, "ground_state": {"method": "r²SCAN+rVV10", "program": "dft", "energy_above_hull_meV_per_atom": 0, "magnetic_order": "none"}, "notes_on_the_results": {"notes": ["Every transition is moved up by 0.25 eV, which makes the least direct gap 1.03 eV, as in HSE06. The band gap in HSE06 is 0.56 eV, and without phonons nothing is absorbed between the two.", "The transition across r²SCAN+rVV10's least direct gap, at the zone-boundary point k = (0.5, 0, 0.5), is allowed: its Kane energy 2|p|²/m is 1.57 eV, as a mean over polarisations (2.4 across c and 0.00 along c).", "Some polarisation reaches 1 per μm at 1.03 eV, and at 1.70 eV all of them do, a spread of 0.67 eV. By axis, it is first reached at 1.03 eV across c and 1.70 eV along c.", "Up to 8 eV, the mean ε₂, smoothed by 0.1 eV, has peaks of 13 at 1.2 eV, 6.5 at 5.1 eV and 7.4 at 7.1 eV.", "Light of 589 nm lies above the direct gap, so the index there is the real part of a complex one, which we haven't tested and which can change fast with the wavelength. The mean index doesn't rise from 656 nm to 486, where it is 2.64 and 2.05, so it has no Abbe number.", "Sunlight (AM1.5G) offers 64.5 mA/cm² above the band gap of 0.56 eV, of which a film 500 nm thick on a mirror, with no reflection at its front, absorbs 46.4 by direct transitions. With only the radiative loss of a perfect absorber with that gap, a film's efficiency would be 12.2%. With so indirect a gap a real film also absorbs with a phonon's help, as silicon does, and could be far more efficient.", "Spin–orbit coupling, which is left out, narrows the band gap by 0.06 eV, and may move the onsets by as much.", "The onsets share the error of HSE06's gap. In our tests on 27 semiconductors to which it gave under 1 eV, HSE06 missed the measured gap by 0.2 eV on average.", "The remaining notes are on the crystal's structure and ground state.", "In r²SCAN+rVV10, a gap as narrow as this crystal's is often half the real one, or less."]}, "run_times": {"this_property": ["HSE06 single point with band energies (5 atoms, 121 k-points, bands at 3 k-points): 14 s on 16 vCPUs (AMD EPYC).", "r²SCAN+rVV10 single point with independent-particle optics (5 atoms, 338 k-points, 169-point k-mesh for the optics, 62 bands, k·p interpolation between the k-points): 21 s on 4 vCPUs (AMD EPYC).", "r²SCAN+rVV10 single point with independent-particle optics (5 atoms, 338 k-points, 1 k-point for the optics, 19 empty bands): 15 s on 4 vCPUs (AMD EPYC).", "Together these used 6.1 vCPU-minutes."]}}